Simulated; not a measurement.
{"formula": "KPmTe4", "space_group": "P4/nbm", "property": "effective masses", "method": {"name": "r²SCAN+rVV10 without spin–orbit coupling or phonons, as the bare bands' conductivity masses, averaged over each edge's carriers at 300 K", "program": "Our DFT code and BoltzTraP2 26.3.1"}, "notes": ["A carrier's mass is the harmonic mean over directions.", "The distance to the next band is the least at one k-point, among the states within 0.1 eV of the edge.", "Spin–orbit coupling on its heavy atoms can change the masses markedly.", "Real 4f levels, which are left out, can lie within the gap, and then take the place of a band edge.", "Coordinates of k are in the reciprocal axes of the conventional cell.", "The remaining notes are on the crystal's structure and ground state.", "Pm is calculated as trivalent, with its 4f electrons held in the core, so their moment and levels are left out. Its PAW file is pslibrary's, regenerated with an added f projector that was set by agreement with VASP.", "Without spin–orbit coupling, a narrow gap in r²SCAN+rVV10 of a compound of Sb, Te, Hg or Tl can be too wide as well as too narrow.", "The ground state's values with spin–orbit coupling are our DFT code's without it, plus the changes that VASP finds in r²SCAN, since our DFT code can't add it with our PAW files that hold 4f electrons in the core."], "caution": "Some of these results are doubtful; see the notes after them.", "values": {"electron_mass_mₑ": 0.54, "electron_masses_by_direction_mₑ": {"in the ab plane": 0.37, "along c": 6.8}, "electron_density_of_states_mass_mₑ": 2.5, "effective_density_of_conduction_states_at_300_K_per_cm3": 1e+20, "conduction_bottom_at": "near k = (0.29, 0.29, 0)", "distance_to_the_next_conduction_band_eV": 0.2, "hole_mass_mₑ": 0.39, "hole_masses_by_direction_mₑ": {"in the ab plane": 0.26, "along c": 16}, "hole_density_of_states_mass_mₑ": 0.79, "effective_density_of_valence_states_at_300_K_per_cm3": 1.8e+19, "valence_top_at": "Γ", "distance_to_the_next_valence_band_eV": 0.71}, "structure": {"origin_choice": 2, "cell": {"a": 6.899, "c": 8.669}, "sites": [["K", "2a", 0.25, 0.25, 0], ["Pm", "2b", 0.25, 0.25, 0.5], ["Te", "8m", 0.1067, 0.8933, 0.2822]], "relaxed_in": "r²SCAN+rVV10", "starting_structure": "a calculated one from the Alexandria database"}, "ground_state": {"method": "r²SCAN+rVV10", "program": "our DFT code", "energy_above_hull_meV_per_atom": 0, "magnetic_order_without_4f_moments": "none"}, "notes_on_the_results": {"notes": ["The gap of these bands, 0.41 eV, is well under HSE06's with spin–orbit coupling, 0.70, so a light band's mass is probably too light."], "on_the_method": {"known_error": "These bands' gap is far from HSE06's, which our tests don't cover, and a light band's mass can then be off by a factor of two or more."}}, "run_times": {"this_property": ["Our DFT code, r²SCAN+rVV10 single point with band energies, 6 runs (12 atoms, 64 k-points): from 8 s (bands at 24 k-points) to 35 s (bands at 145 k-points) on 16 vCPUs (Intel Xeon), summing to 2.6 min.", "Our DFT code, r²SCAN+rVV10 single point with band energies (12 atoms, 64 k-points, bands at 1 k-point): 22 s on 4 vCPUs (Intel Xeon).", "BoltzTraP2, band interpolation and Boltzmann transport (12 atoms, 5 bands, 628 irreducible k-points): 12 s on 4 vCPUs (AMD EPYC).", "Together these used 43 vCPU-minutes."]}}